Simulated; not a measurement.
{"formula": "Nb6CrGa2", "space_group": "P-62m", "property": "relaxed structure and formation energy", "method": {"name": "r²SCAN", "program": "dft", "known_error": "On alloys and other crystals with few anions or none in our tests, it missed measured formation enthalpies by 0.05 eV per atom and volumes by 1.5% on average. Its competing phases and elements may have used any of our builds. Put on one zero, their energies agreed within 0.13 meV per atom in nine of ten, but about one magnetic run in fifty ended in another state."}, "notes": ["A learned potential took the relaxation's first steps, and DFT finished it. No distortion of lower symmetry was looked for, except any that an order of spins or orbitals brings, so the crystal may be unstable against one.", "The hull is built from a list of measured and predicted phases of these elements, in the same method. Most of those were relaxed by a learned potential and then loosely by DFT, which in a few left the potential's cell as it was.", "In our tests the cohesive energies of 22 transition metals missed by 0.4 eV per atom on average, and a compound carries its elements' errors in proportion.", "The states at the Fermi level are averaged over about 0.1 eV.", "A label such as Nb1 counts that element's sites, in the structure's order.", "The formation energy is relative to bcc Nb, antiferromagnetic bcc Cr and α-Ga.", "Our list of phases has no other structure of this formula, so none was compared.", "r²SCAN puts the magnetic metals Cr, Fe and Co too low in energy beside many of their compounds, so one that has been made can seem unstable, most of all where that element is among its competing phases. In our tests, the formation energies of CoSb, Co₂P, Zr₂Co, HfCo₂, FeGe, FeSi and Cr₃Si lay about 0.1 to 0.2 eV per atom above measured ones, but those of Pt's alloys with Cr or Fe (CrPt₃, FePt, FePt₃ and Fe₃Pt) lay about as far below."], "structure": {"cell": {"a": 7.26, "c": 3.317}, "sites": [["Nb", "3f", 0.4133, 0, 0], ["Nb", "3g", 0.7421, 0, 0.5], ["Cr", "1a", 0, 0, 0], ["Ga", "2d", "1/3", "2/3", 0.5]], "relaxed_in": "r²SCAN", "before_relaxation": {"source": "a calculated one from the Alexandria database", "space_group": "P-62m", "cell": {"a": 7.305, "c": 3.327}, "sites": [["Nb", "3f", 0.4121, 0, 0], ["Nb", "3g", 0.7414, 0, 0.5], ["Cr", "1a", 0, 0, 0], ["Ga", "2d", "1/3", "2/3", 0.5]]}}, "values": {"formation_energy_eV_per_atom": -0.135, "energy_above_hull_meV_per_atom": 114, "cohesive_energy_eV_per_atom": 5.44, "band_gap_eV": 0.0, "states_at_fermi_level_per_eV_per_atom": 0.86, "unenhanced_sommerfeld_coefficient_mJ_per_K2_per_mol_of_atoms": 2.03, "density_g_per_cm3": 8.21, "volume_Å3_per_atom": 16.82, "magnetic_order": "none", "dimensions_of_bonding": 3, "is_polar": false, "nearest_neighbours_Å": {"Nb–Cr": 2.5, "Nb–Ga": 2.74}, "neighbours": {"Nb1": "4 Ga at 2.75 Å, 8 Nb (2 at 2.91, 4 at 3.10 and 2 at 3.32 Å) and 1 Cr at 3.00 Å", "Nb2": "2 Cr at 2.50 Å, 2 Ga at 2.74 Å and 10 Nb at 2.91 to 3.32 Å", "Cr": "9 Nb (6 at 2.50 and 3 at 3.00 Å)", "Ga": "9 Nb (3 at 2.74 and 6 at 2.75 Å)"}, "shortest_distances_of_other_pairs_Å": {"Cr–Cr": 3.32, "Ga–Ga": 3.32}, "lowest_mixture_of_other_formulas": [{"formula": "Nb3Ga2", "space_group": "P4/mbm", "share_of_atoms": 0.556, "formation_energy_eV_per_atom": -0.449, "structure_is_from": "the Materials Project"}, {"formula": "Nb", "share_of_atoms": 0.333}, {"formula": "Cr", "share_of_atoms": 0.111}], "energy_above_that_mixture_meV_per_atom": 114}, "notes_on_the_results": {"notes": ["No lower state came from starting with parallel or opposed spins. The first, coarse run had moments, which died in the relaxation."]}, "run_times": {"relaxation_and_ground_state": ["The learned potential PET-OMat, first guess at the structure, which DFT may not use (9 atoms): 8 s on 4 vCPUs (Intel Xeon).", "r²SCAN single point, 14 runs: from 8 s (9 atoms, 275 k-points, light settings) to 29 s (18 atoms, 5×5×5 k-mesh, spin-polarised, light settings) on 4 vCPUs (AMD EPYC), summing to 3.4 min.", "r²SCAN single point, 6 runs (spin-polarised, light settings): from 26 s (18 atoms, 180 k-points) to 2.9 min (36 atoms, 144 k-points) on 16 vCPUs, summing to 6.0 min.", "r²SCAN relaxation, 7 runs: from 17 s (9 atoms, 275 k-points, spin-polarised, 7 steps) to 63 s (18 atoms, 165 k-points, spin-polarised, 8 steps) on 16 vCPUs, summing to 3.6 min.", "r²SCAN single point with band energies (9 atoms, 432 k-points, bands at 144 k-points): 14 s on 16 vCPUs (Intel Xeon).", "Together these used 2.9 vCPU-hours."]}}